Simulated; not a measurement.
{"formula": "HfIrPt", "space_group": "Cmcm", "property": "Mössbauer parameters", "of": {"nucleus": "193Ir"}, "method": {"name": "r²SCAN", "program": "dft", "known_error": "These runs use's own PAW data, which differ from the ground state's."}, "notes": ["Spin–orbit coupling is left out, which can move the gradients at and beside Hf, Ir and Pt. In our tests it moved some heavy elements' by next to nothing, and Bi's in Bi₂Se₃ by over half."], "structure": {"cell": {"a": 3.845, "b": 12.807, "c": 3.989}, "sites": [["Hf", "4c", 0, 0.0942, 0.25], ["Ir", "4c", 0, 0.4193, 0.25], ["Pt", "4c", 0, 0.7473, 0.25]], "relaxed_in": "r²SCAN", "starting_structure": "a calculated one from the Alexandria database"}, "values": {"sites": {"Ir": {"isomer_shift_mm_per_s": 0.55, "quadrupole_splitting_mm_per_s": -2.14, "Vzz_1e21_V_per_m2": -13.7, "asymmetry": 0.23, "Vzz_axis": "along b"}}}, "ground_state": {"method": "r²SCAN", "program": "dft", "energy_above_hull_meV_per_atom": 80, "magnetic_order": "none"}, "notes_on_the_results": {"notes": ["The parameters are for atoms at rest. Velocities are for the γ ray of 73 keV. The splitting has the sign of eQVzz, for the ground level's tabulated quadrupole moment Q of +751 mb (Stone, IAEA, INDC(NDS)-0833, 2021).", "By Löwdin's projections in the DFT code, Ir's d orbitals hold 8.03 electrons, and dxy + dx²−y² − (dxz + dyz)/2 − dz² is +0.06, with z along the axis of Vzz. These counts move charge from anions to cations, so they compare only between sites with like neighbours, and to about 0.03 electron. A positive imbalance makes Vzz more positive, but uneven p orbitals, which aren't counted, often outweigh it.", "The isomer shift is against Ir metal, from the density at the nucleus by a straight line that is fitted to the measured shifts of 7 sites. So few sites make the known error itself unsure, and five of them are complex ions, which we calculated in salts of our own choice."]}, "run_times": {"this_property": ["r²SCAN single point with electric field gradients (6 atoms, 4,200 k-points): 72 s on 4 vCPUs (Intel Xeon).", "r²SCAN single point with electric field gradients on a coarser k-mesh as a check (6 atoms, 1,944 k-points): 2.2 min on 4 vCPUs (Intel Xeon).", "r²SCAN single point (6 atoms, 972 k-points): 63 s on 4 vCPUs (Intel Xeon).", "Together these used 18 vCPU-minutes."]}}